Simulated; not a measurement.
{"formula": "Rb2Pt(OH)6", "space_group": "P-3", "property": "relaxed structure and formation energy", "method": {"name": "r²SCAN+rVV10", "program": "dft", "known_error": "On layered crystals in our tests, it missed measured formation enthalpies by 0.08 eV per atom and volumes by 1.9% on average. Its competing phases and elements may have used any of our builds. Put on one zero, their energies agreed within 0.13 meV per atom in nine of ten, but about one magnetic run in fifty ended in another state."}, "notes": ["The values with spin–orbit coupling rest on a further run, with no atom moved. All the others leave it out.", "The hull is built from a list of measured and predicted phases of these elements, in the same method. Most of those were relaxed by a learned potential and then loosely by DFT, which in a few left the potential's cell as it was.", "In our tests the cohesive energies of 22 transition metals missed by 0.4 eV per atom on average, and a compound carries its elements' errors in proportion.", "The formation energy leaves out zero-point energy, which matters with so much hydrogen.", "The formation energy is relative to bcc Rb, fcc Pt, O₂ molecules and H₂ molecules.", "In our tests on compounds of Rh, Ir, Pd, Pt or Au with oxygen or a halogen, the gap in r²SCAN+rVV10 was typically 30 to 50% narrower than HSE06's, which may itself be too wide."], "caution": "Some of these results are doubtful; see the notes after them.", "values": {"formation_energy_eV_per_atom": -1.228, "energy_above_hull_meV_per_atom": 6, "cohesive_energy_eV_per_atom": 3.82, "band_gap_eV": 3.21, "gap_is_direct": true, "least_direct_gap_eV": 3.21, "density_g_per_cm3": 4.74, "volume_Å3_per_atom": 10.93, "magnetic_order": "none", "formation_energy_with_spin_orbit_eV_per_atom": -1.234, "band_gap_with_spin_orbit_eV": 3.18, "least_direct_gap_with_spin_orbit_eV": 3.18, "dimensions_of_bonding": 3, "is_polar": false, "nearest_neighbours_Å": {"O–H": 0.98, "Pt–O": 2.03, "Rb–O": 2.88}, "neighbours": {"Rb": "12 O (6 at 2.88 to 2.96 and 6 at 3.32 to 3.55 Å) [distorted RbO₁₂ anticuboctahedron]", "Pt": "6 O at 2.03 Å [PtO₆ octahedron]", "O": "1 H at 0.98 Å, 1 Pt at 2.03 Å and 4 Rb (2 at 2.88 to 2.96 and 2 at 3.32 to 3.55 Å)", "H": "1 O at 0.98 Å, facing 1 O at 1.86 Å (O–H···O 162°)"}, "shortest_distances_of_other_pairs_Å": {"Rb–Pt": 3.82}, "lowest_mixture_of_other_formulas": [{"formula": "RbOH·H2O", "space_group": "Cmc2_1", "share_of_atoms": 0.8, "formation_energy_eV_per_atom": -1.33, "structure_is_from": "the Materials Project"}, {"formula": "PtO2", "space_group": "Pnnm", "share_of_atoms": 0.2, "formation_energy_eV_per_atom": -0.671, "structure_is_from": "the Materials Project"}], "energy_above_that_mixture_meV_per_atom": -30}, "structure": {"cell": {"a": 6.46, "c": 4.535}, "sites": [["Rb", "2d", "1/3", "2/3", 0.1819], ["Pt", "1a", 0, 0, 0], ["O", "6g", 0.101, 0.2947, 0.7487], ["H", "6g", 0.0825, 0.8006, 0.5942]], "relaxed_in": "r²SCAN+rVV10", "before_relaxation": {"source": "a calculated one, made by putting other elements into a structure from the Materials Project or the Crystallography Open Database and relaxing it with the learned potential PET-OMat", "space_group": "P-3", "cell": {"a": 6.846, "c": 4.663}, "sites": [["Rb", "2d", "1/3", "2/3", 0.1045], ["Pt", "1a", 0, 0, 0], ["O", "6g", 0.0434, 0.2651, 0.7496], ["H", "6g", 0.1272, 0.8548, 0.5944]]}}, "notes_on_the_results": {"notes": ["DFT reaches this structure both by itself and after a learned potential has taken the relaxation's first steps. No distortion of lower symmetry was looked for, except any that an order of spins or orbitals brings, so the crystal may be unstable against one.", "The crystal lies 6 meV per atom above another structure of this formula, one built by analogy with a form of K₂PtO₆H₆, in space group R-3. That structure has a formation energy of −1.234 eV per atom and 10.7 Å³ per atom, and is listed with 15 atoms in its primitive cell. On its own mesh of k-points, that structure's gap is 2.8 eV in r²SCAN+rVV10.", "No moments survive from a start with parallel spins.", "The band gap is direct, at L. The valence bands are as high at a point near k = (0.65, −0.34, 0.5), to within 0.01 eV. Here k is in the reciprocal axes of the conventional cell."]}, "run_times": {"relaxation_and_ground_state": ["r²SCAN+rVV10 single point, 3 runs (15 atoms): from 6 s (36 k-points) to 13 s (48 k-points, spin-polarised) on 4 vCPUs (Intel Xeon), summing to 32 s.", "r²SCAN+rVV10 single point (15 atoms, 243 k-points): 7 s on 16 vCPUs (Intel Xeon).", "r²SCAN+rVV10 relaxation (15 atoms, 48 k-points, 8 steps): 12 s on 16 vCPUs (Intel Xeon).", "r²SCAN+rVV10 relaxation (15 atoms, 36 k-points, 8 steps): 17 s on 4 vCPUs (Intel Xeon).", "r²SCAN+rVV10 single point with band energies, 2 runs (15 atoms, 48 k-points): 7 s (bands at 74 k-points) and 7 s (bands at 57 k-points) on 16 vCPUs.", "r²SCAN+rVV10 single point with band energies (15 atoms, 48 k-points, bands at 49 k-points): 12 s on 4 vCPUs (Intel Xeon).", "r²SCAN+rVV10+SOC single point with band energies (15 atoms, 36 k-points, bands at 10 k-points): 5 s on 16 vCPUs (AMD EPYC).", "Together these used 14 vCPU-minutes."]}}